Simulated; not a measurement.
{"formula": "RhPt3", "space_group": "P4/mmm", "property": "orbital make-up of the electronic states", "method": {"name": "r²SCAN, with Löwdin's projections of the states", "program": "our DFT code", "known_error": "In our tests on 61 crystals, our DFT code and VASP agreed within 0.05 eV on a centre and 1 point on a share nine times in ten, but another choice of orbitals often changes a share by 10 to 60% of itself, and typically moves a centre by 0.1 eV, or by 0.3 for an early metal's d and 0.7 for a metal's p."}, "notes": ["Our DFT code projects the states on free atoms' orbitals, made orthogonal by Löwdin's method, and our own script averages over energy, so counts and shares are approximate.", "A shell's centre is the mean energy of the middle 80% of its filled states, over all its element's atoms, and its marks are the means around their 10% and 90% points. Its count includes its share of the bonds, so a formally empty shell has one too.", "Energies are from the Fermi level, and states are counted down to −12 eV. A shell may have gaps between its marks, so its centre is a mean and needn't be a level. Weight in a distant band can pull a mark far out, and the centre too.", "Densities of states are of both spins, and are converged to about 5%, except beside narrow peaks and in dips. Those at the Fermi level are averaged over about 0.1 eV, so beside a steep edge they take in its tail.", "The rest of the states lies in shells that aren't named, such as most elements' outer s, or in no orbital, as between the atoms. Most metals' empty p shells aren't projected on, so their neighbours' counts and shares take in part of that weight.", "These states are calculated without spin–orbit coupling, which would split Pt 5d.", "The remaining notes are on the crystal's structure and ground state.", "The magnetic orders were compared without spin–orbit coupling, which is strong on Rh, and can change which is lowest.", "r²SCAN can give a metal moments that are too large, or that the real one lacks, and can choose the wrong order."], "values": {"filled_shells": {"Rh 4d": {"electrons_per_atom": 8.1, "centre_eV": -2.91, "lower_mark_eV": -5.7, "upper_mark_eV": -0.5}, "Pt 5d": {"electrons_per_atom": 8.9, "centre_eV": -3.48, "lower_mark_eV": -6.1, "upper_mark_eV": -0.7}}, "states_at_the_fermi_level_per_eV_per_atom": 1.19, "mean_states_per_eV_per_atom_in_ranges_from_the_fermi_level": {"−1.5 to 0 eV": 1.3, "−0.3 to 0 eV": 1.46, "0 to 0.3 eV": 1.0, "0 to 1.5 eV": 0.69}, "shares_at_the_fermi_level_percent": {"Pt 5d": 64, "Rh 4d": 31, "the rest": 5}, "states_at_the_fermi_level_per_eV_per_atom_of_its_element": {"Rh 4d": 1.48, "Pt 5d": 1.02}}, "structure": {"cell": {"a": 2.759, "c": 7.88}, "sites": [["Rh", "1a", 0, 0, 0], ["Pt", "1b", 0, 0, 0.5], ["Pt", "2h", 0.5, 0.5, 0.2428]], "relaxed_in": "r²SCAN", "starting_structure": "a calculated one from the Alexandria database"}, "ground_state": {"method": "r²SCAN", "program": "our DFT code", "energy_above_hull_meV_per_atom": 0, "magnetic_order": "ferromagnetic"}, "notes_on_the_results": {"notes": ["Within 1.5 eV of the Fermi level the density of states, per eV and atom and averaged over about 0.1 eV, is highest (1.56) at −0.25 eV. Within 1.5 eV of the Fermi level it is lowest (0.26) at the upper end of that range."]}, "run_times": {"this_property": ["Our DFT code, r²SCAN single point with density of states, 2 runs (4 atoms, 5,184-point k-mesh for the density of states, spin-polarised): 20 s (845 k-points) and 29 s (2,527 k-points) on 16 vCPUs (Intel Xeon)."]}}